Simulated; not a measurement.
{"formula": "K2NaGdCl6", "space_group": "Fm-3m", "property": "magnetocrystalline anisotropy and orbital moments", "method": {"name": "r²SCAN with spin–orbit coupling, by second variation with a local stand-in for r²SCAN's exchange–correlation kernel in the spins' response", "program": "dft", "known_error": "We haven't tested its orbital moments against measurements."}, "notes": ["These values belong to the calculated collinear order, which may well not be the real one, and another order would have others.", "The crystal and its order are cubic, so to second order in the coupling no direction is favoured. The fourth-order constant that is left isn't calculated.", "Orbital moments are means over a site's atoms, within atomic spheres, in second variation, and positive where parallel to the atom's spin.", "The finest k-mesh has 27 points, with 163 empty bands and a smearing of 0.05 eV.", "The remaining notes are on the crystal's structure and ground state.", "The gap of a halide in r²SCAN+rVV10 is typically 25 to 35% too narrow, by our tests.", "r²SCAN+rVV10 can choose the wrong magnetic order, or give one to a crystal that really has none."], "caution": "The crystal's structure or ground state is in some doubt; see the notes after the results.", "structure": {"cell": {"a": 10.556}, "sites": [["K", "8c", 0.25, 0.25, 0.25], ["Na", "4a", 0, 0, 0], ["Gd", "4b", 0.5, 0.5, 0.5], ["Cl", "24e", 0.2507, 0, 0]], "relaxed_in": "r²SCAN+rVV10", "starting_structure": "a calculated one from the Alexandria database"}, "values": {"anisotropy_constant_MJ_per_m3": null, "spin_magnetisation_T": 0.28, "orbital_moments_μB": {"spins along a": {"Gd": 0.013}}}, "ground_state": {"method": "r²SCAN+rVV10", "program": "dft", "energy_above_hull_meV_per_atom": 80, "magnetic_order": "ferromagnetic", "kind_of_order_is_decided_in_this_method": false}, "notes_on_the_results": {"notes": ["Spin–orbit coupling is added to the collinear state by second variation. In r²SCAN the spin moments within atomic spheres are Gd 6.93 μB. Without spin–orbit coupling, and on a rough k-mesh, the gap is about 4.5 eV.", "The remaining notes are on the crystal's structure and ground state.", "The magnetic order is undecided, since the lowest states are too close to rank with confidence. The spins lie 7.5 Å or more apart and hardly couple, so they would be paramagnetic at all but the lowest temperatures."]}, "run_times": {"this_property": ["r²SCAN single point with force-theorem magnetic anisotropy (10 atoms, 3×3×3 k-mesh, spin-polarised): 38 s on 4 vCPUs (Intel Xeon)."]}}